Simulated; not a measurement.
{"formula": "LuTaO4", "space_group": "C2/c", "property": "core-level binding energy in X-ray photoemission", "of": {"line": "Lu 4d5/2"}, "method": {"name": "HSE06 without the valence electrons' spin–orbit coupling, with a core electron taken out of one atom in a supercell of 72 atoms, and the valence electrons relaxed (ΔSCF)", "program": "dft", "known_error": "In our tests without moments, this calculation in HSE06 put 15 measured lines of elements past Ti too low by 0.4 to 2.8 eV, so only differences between one element's crystals should be set against measurements."}, "notes": ["The hole leaves the supercell charged. The DFT code adds 0.50 eV for its periodic images, with the electrons' permittivity of 4.2 to 4.7 that it gives in r²SCAN.", "Counted from the valence band's top, an energy tells as much of that top as of the atom's charge, and a spectrum that is counted from the Fermi level would lie higher.", "The energies are the calculation's own, with no measured line to set their scale. In the supercell, the DFT code's search for a lower state of the electrons was off. Satellites, vibrations and surfaces are left out.", "The remaining notes are on the crystal's structure and ground state.", "In a wide-gap oxide of Ti, V, Nb, Ta, Mo or W, the gap in r²SCAN is typically 0 to 15% below the measured edge of absorption, by our tests."], "values": {"binding_energy_from_the_valence_band_top_eV": 187.79, "counted_from": "the valence band's top"}, "structure": {"cell": {"a": 6.918, "b": 10.831, "c": 5.025, "beta": 131.04}, "sites": [["Lu", "4e", 0, 0.1314, 0.25], ["Ta", "4e", 0, 0.6033, 0.25], ["O", "8f", 0.1612, 0.2887, 0.6608], ["O", "8f", 0.246, 0.4684, 0.2173]], "relaxed_in": "r²SCAN", "starting_structure": "a calculated one from the Materials Project"}, "ground_state": {"method": "r²SCAN", "program": "dft", "energy_above_hull_meV_per_atom": 0, "magnetic_order": "none"}, "notes_on_the_results": {"notes": ["The same calculation in plain r²SCAN gives 189.16 eV. Part of that difference is the core's own, and alike in all of the element's crystals."]}, "run_times": {"this_property": ["HSE06 single point (12 atoms, 36 k-points): 7 s on 16 vCPUs (AMD EPYC).", "r²SCAN DFPT permittivity and Born charges with their ground state (12 atoms, 75 k-points, 75-point k-mesh for the density and further k-points of its own for the field's response): 5 s on 16 vCPUs (AMD EPYC).", "pydefect, image-charge correction: 2 s on 4 vCPUs (Intel Xeon).", "HSE06 ΔSCF core-level binding energy from a ground state and a spin-polarised core-hole run (72 atoms, 6 k-points): 11 min on 32 vCPUs (AMD EPYC).", "r²SCAN single point (12 atoms, 36 k-points): 3 s on 4 vCPUs (AMD EPYC).", "r²SCAN ΔSCF core-level binding energy from a ground state and a spin-polarised core-hole run (72 atoms, 6 k-points): 76 s on 16 vCPUs (AMD EPYC).", "Together these used 6.3 vCPU-hours."]}}